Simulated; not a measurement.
{"formula": "Sc3Co2Sn4", "space_group": "C2/m", "property": "plasma frequency and Fermi velocity", "method": {"name": "r²SCAN", "program": "The DFT code and BoltzTraP2 26.3.1", "known_error": "In our tests on 28 metals, its plasma frequencies missed the measured ones by 13% in the median and were mostly too high, most of all in the magnets Fe and FeSn, at 1.7 and 2.6 times the measured."}, "notes": ["BoltzTraP2 interpolated the bands from 2290 irreducible k-points. The sums over the Fermi surface are at 300 K, without spin–orbit coupling, averaged over magnetic domains. The plasma frequency is Drude's, unscreened. All electrons are taken to have one mean free path λ, which isn't calculated. Correlations that make electrons heavier are left out.", "These are the figures of the magnetic order that is given, and can change much with that order.", "The remaining notes are on the crystal's structure and ground state.", "r²SCAN puts the magnetic metals Cr, Fe and Co too low in energy beside many of their compounds, so one that has been made can seem unstable, most of all where that element is among its competing phases.", "r²SCAN can give a metal moments that are too large, or that the real one lacks, and can choose the wrong order."], "caution": "The crystal's structure or ground state is in some doubt; see the notes after the results.", "structure": {"cell": {"a": 10.803, "b": 4.341, "c": 8.307, "beta": 109.35}, "sites": [["Sc", "2a", 0, 0, 0], ["Sc", "4i", 0.3582, 0, 0.3234], ["Co", "4i", 0.3038, 0, 0.6197], ["Sn", "4i", 0.0769, 0, 0.382], ["Sn", "4i", 0.3028, 0, 0.9246]], "relaxed_in": "r²SCAN", "starting_structure": "a calculated one from the Alexandria database"}, "values": {"plasma_frequency_eV": 2.09, "rms_fermi_velocity_1e5_m_per_s": 2.75, "resistivity_times_mean_free_path_1e-16_ohm_m2": 33.8, "lowest_plasma_frequency_eV": 1.88, "highest_plasma_frequency_eV": 2.4, "resistivity_times_mean_free_path_along_best_axis_1e-16_ohm_m2": 26.7, "resistivity_times_mean_free_path_along_worst_axis_1e-16_ohm_m2": 41.5}, "ground_state": {"method": "r²SCAN", "program": "dft", "energy_above_hull_meV_per_atom": 58, "magnetic_order": "antiferromagnetic"}, "notes_on_the_results": {"notes": ["The plasma frequency is 2.40 eV at 15° from c, 1.95 at 15° from the normal to the bc plane and 1.88 along b, with a root mean square of 2.09. On their own k-mesh, these sums have 0.45 states per eV and atom at the Fermi level.", "The resistivity times λ is 26.7 × 10⁻¹⁶ Ω m² at 11° from c, 37.0 at 11° from the normal to the bc plane and 41.5 along b, with a harmonic mean of 33.8.", "The remaining notes are on the crystal's structure and ground state.", "In its magnetic order, a distortion shifts atoms by up to 0.01 Å, which is averaged out in the structure that is given."]}, "run_times": {"this_property": ["r²SCAN single point with band energies, 12 runs (18 atoms, 288 k-points, spin-polarised): from 2.2 min (bands at 122 k-points) to 4.0 min (bands at 458 k-points) on 16 vCPUs (AMD EPYC), summing to 38 min.", "BoltzTraP2, band interpolation and Boltzmann transport, 4 runs (18 atoms): from 4 s (14 bands, 122 irreducible k-points) to 37 s (16 bands, 2,290 irreducible k-points) on 4 vCPUs (AMD EPYC), summing to 53 s.", "Together these used 10 vCPU-hours."]}}